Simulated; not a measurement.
{"formula": "C7H11NO3S", "space_group": "Cc", "property": "orbital make-up of the electronic states", "method": {"name": "r²SCAN+rVV10, with Löwdin's projections of the states", "program": "our DFT code", "known_error": "In our tests on 61 crystals, our DFT code and VASP agreed within 0.05 eV on a centre and 1 point on a share nine times in ten, but another choice of orbitals often changes a share by 10 to 60% of itself, and typically moves a centre by 0.1 eV, or by 0.3 for an early metal's d and 0.7 for a metal's p."}, "notes": ["Our DFT code projects the states on free atoms' orbitals, made orthogonal by Löwdin's method, and our own script averages over energy, so counts and shares are approximate.", "A shell's centre is the mean energy of the middle 80% of its filled states, over all its element's atoms, and its marks are the means around their 10% and 90% points. Its count includes its share of the bonds, so a formally empty shell has one too.", "What a shell has below the lowest energy that is counted, as in the 2s bands of N, O and F, is left out, so its count can be short.", "Energies are from the valence-band top, and states are counted down to −12 eV. A shell may have gaps between its marks, so its centre is a mean and needn't be a level. Weight in a distant band can pull a mark far out, and the centre too.", "The shares of the highest filled and the lowest empty state are means over any states that are degenerate with them. Those within 0.3 eV can differ, since a flatter band nearby can outweigh that state.", "The rest of the states lies in shells that aren't named, such as most elements' outer s, or in no orbital, as between the atoms.", "The remaining notes are on the crystal's structure and ground state.", "In a crystal of molecules, the gap in r²SCAN+rVV10 was typically 35 to 45% narrower than by G₀W₀ in our tests."], "values": {"filled_shells": {"C 2p": {"electrons_per_atom": 2.9, "centre_eV": -4.83, "lower_mark_eV": -8.6, "upper_mark_eV": -1.8}, "H 1s": {"electrons_per_atom": 0.7, "centre_eV": -4.91, "lower_mark_eV": -9.1, "upper_mark_eV": -1.8}, "O 2p": {"electrons_per_atom": 4.7, "centre_eV": -3.35, "lower_mark_eV": -7.2, "upper_mark_eV": -1.1}, "N 2p": {"electrons_per_atom": 3.5, "centre_eV": -3.85, "lower_mark_eV": -9.5, "upper_mark_eV": -0.1}, "S 3p": {"electrons_per_atom": 1.6, "centre_eV": -6.67, "lower_mark_eV": -9.6, "upper_mark_eV": -3.7}}, "shares_within_0.3_eV_of_the_valence_band_top_percent": {"N 2p": 41, "O 2p": 25, "C 2p": 17, "H 1s": 9, "S 3p": 1, "the rest": 6}, "shares_within_0.3_eV_of_the_conduction_band_bottom_percent": {"H 1s": 36, "C 2p": 18, "S 3p": 6, "O 2p": 5, "N 2p": 1, "the rest": 35}, "shares_of_the_highest_filled_state_percent": {"N 2p": 38, "O 2p": 29, "C 2p": 18, "H 1s": 9, "S 3p": 1, "the rest": 5}, "shares_of_the_lowest_empty_state_percent": {"H 1s": 41, "C 2p": 24, "S 3p": 4, "O 2p": 3, "the rest": 28}}, "structure": {"cell": {"a": 7.06, "b": 10.186, "c": 10.893, "beta": 105.57}, "sites": [["C", "4a", 0, 0.0319, 0], ["C", "4a", 0.0222, 0.4398, 0.6318], ["C", "4a", 0.0709, 0.1748, 0.0159], ["C", "4a", 0.0978, 0.0447, 0.6254], ["C", "4a", 0.2484, 0.2068, 0.9669], ["C", "4a", 0.4357, 0.0364, 0.2414], ["C", "4a", 0.4391, 0.1326, 0.013], ["H", "4a", 0.0485, 0.3282, 0.4683], ["H", "4a", 0.0378, 0.012, 0.4184], ["H", "4a", 0.182, 0.4451, 0.6624], ["H", "4a", 0.1914, 0.124, 0.6093], ["H", "4a", 0.2007, 0.1948, 0.8631], ["H", "4a", 0.2834, 0.3109, 0.9833], ["H", "4a", 0.3402, 0.4703, 0.4816], ["H", "4a", 0.4529, 0.2566, 0.4738], ["H", "4a", 0.476, 0.063, 0.7762], ["H", "4a", 0.5048, 0.1027, 0.3188], ["H", "4a", 0.4856, 0.4146, 0.1662], ["O", "4a", 0.2728, 0.2921, 0.2384], ["O", "4a", 0.4376, 0.009, 0.5144], ["O", "4a", 0.4434, 0.3019, 0.7207], ["N", "4a", 0.2225, 0.0459, 0.2197], ["S", "4a", 0.1269, 0.1933, 0.1858]], "relaxed_in": "r²SCAN+rVV10", "starting_structure": "a measured one from the Crystallography Open Database"}, "ground_state": {"method": "r²SCAN+rVV10", "program": "our DFT code", "energy_above_hull_meV_per_atom": 265, "magnetic_order": "none"}, "run_times": {"this_property": ["Our DFT code, r²SCAN+rVV10 single point with density of states (46 atoms, 75 k-points, 600-point k-mesh for the density of states): 1.8 min on 16 vCPUs (AMD EPYC)."]}}